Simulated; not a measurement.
{"step": "Mo(CO)5* → Mo(CO)4* + CO*", "face": "Mo₅Si₃(110)", "about": "Part of a network of reactions for the thermal atomic layer deposition of Mo5Si3 on itself. The slab was cut from the crystal at rev-vdW-DF2's lattice (a = 9.661, c = 4.905 Å), and is 6.8 Å thick, with its lowest 39% of atoms held and Si outermost. In rev-vdW-DF2 it had the lowest surface energy of 18 endings of 3 low-index faces that aren't polar, each in its smallest cell, at chemical potentials midway between those of the film's equilibria with its two neighbouring solids. In rev-vdW-DF2's tests of this slab with Cl, CO and an adatom, a finer k-mesh than the energies' moved an energy of adsorption by up to 0.01 eV (0.7%), a wider cell (where the site was the same) by 0.010 eV (0.5%), and more held layers by 0.11 eV (5.8%), where the percentages are of those energies' mean size.", "method": "Plane-wave PAW DFT in our DFT code. rev-vdW-DF2 made the structures and vibrations, from starts that learned potentials proposed, and r²SCAN+rVV10, optB88-vdW and RPBE are single points on those structures. optB88-vdW is close kin to rev-vdW-DF2, so their agreement shows little, and RPBE has no dispersion, so it binds large fragments too weakly. A star marks what is adsorbed. Each fragment is alone in its cell on a clean face, where a film that grows is crowded and rough. Energies are electronic, with no zero-point energy unless they say so. The slab is Mo50Si40, with its lowest 35 atoms held, in a cell of 1.68 nm² by 25 Å, with a dipole correction. Its k-mesh is 2×2 shifted for structures and 3×3 shifted for energies, which are extrapolated from a Gaussian smearing of 0.2 eV. Each energy had a search for lower electronic states. rev-vdW-DF2's also tested for a magnet, and the other methods have spin only where it found one. Wavenumbers are with the slab held still, so by the reduced mass the stretch of a bond to one of its atoms is too low, by up to about half where that atom is much the lighter. Reactants and products are each at their lowest found, and apart, from runs that aren't among those timed here. Atoms count as bonded within 1.22 times the sum of their covalent radii plus 0.1 Å, and hollows of different stacking aren't told apart.", "search": "The learned potential PET-MAD began 18 scans and 40 guesses with the bonds half made, and refined the lowest, which it also tried at 24 other places. Another learned potential climbed from 32 copies of the lowest tops. DFT tried 3 of the lowest paths, and a lower one may exist. Moves between sites and conformers are taken to be faster than the step. One calculator jumped between all these structures, which is the likely cause of any warning on its trajectory's energy.", "known_errors": ["Against 15 barriers of small molecules on Ru, Rh, Ir and NiAl, derived from measurements (three are those of functionals that match molecular beams, one of them RPBE), the mean absolute error was 0.41 eV (46% of the mean size) in rev-vdW-DF2, 0.50 (55%) in r²SCAN+rVV10, 0.35 (39%) in optB88-vdW and 0.16 (18%) in RPBE. On average rev-vdW-DF2 put the 7 from the gas 0.56 eV (77%) too low, the 5 splittings on the surface 0.29 eV (31%) too low and the 3 recombinations 0.28 eV (22%) too high. In rev-vdW-DF2, 29 differences between them of over 0.2 eV (0.87 on average) were 58% off, and 86% had the right sign. So rev-vdW-DF2 missed our pass mark (0.2 eV and 25%, with differences under 50% off and 85% right in sign). RPBE met it. Trends between faces are barely tested. No measured case had a halogen, a precursor or a large ligand, or was on Mo or a silicide.", "In all 26 whole reactions that were checked against tabulated enthalpies (of metal halides, carbonyls and RuO₄), all four methods put the way from the gaseous precursor to the film too far uphill, by a mean 1.6 to 1.9 eV a molecule (47% to 57% of the mean size). Their spread doesn't show this error, and how it's shared among the steps is unknown.", "A random 162 steps were searched again on PET-MAD alone, about three times as hard and from another seed. In rev-vdW-DF2 its top was over 0.1 eV lower (about 14% of a typical barrier) in 24, and that much higher in 11. Only 10 of the lower ones were converged saddles that lead to the products, and those were at most 0.5 eV lower.", "As a test of the program alone, VASP made r²SCAN+rVV10 single points on the same structures for 1099 steps of smaller fragments without spin. Its barriers differed from our DFT code's by a mean 0.004 eV (0.6% of their mean size), and by at most 0.03."], "outcome": "The top is a saddle that was converged on DFT's forces, with a negative curvature along its mode. DFT relaxations from its two sides gave the structures before and after it. Those could stop at 0.05 eV/Å, so either may be a shelf and no true minimum.", "reaction_energy_eV": {"rev-vdW-DF2": -0.86, "r²SCAN+rVV10": -0.9, "optB88-vdW": -0.67, "RPBE": -0.27, "range": "0.63 eV, 93% of their mean size (0.23 eV without RPBE)", "signs": "agree"}, "in_rev-vdW-DF2": {"apart": {"Mo(CO)5*": "Mo to 1 Mo and 2 Si; C to 2 Mo", "Mo(CO)4*": "Mo to 3 Mo and 3 Si; C to 2 Mo (×2); O to 1 Mo (×2)", "CO*": "C to 1 Mo"}, "along_the_path": {"before": {"eV_against_the_top_on_the_structures_mesh": -0.61, "parting_Mo1–C4_Å": 2.22, "bonded": "Mo to 1 Mo and 2 Si; C to 2 Mo; O to 1 Mo"}, "top": {"eV_against_the_top_on_the_structures_mesh": 0.0, "parting_Mo1–C4_Å": 3.82, "bonded": "Mo to 2 Si; C to 2 Mo"}, "after": {"eV_against_the_top_on_the_structures_mesh": -0.78, "parting_Mo1–C4_Å": 4.76, "bonded": "Mo to 3 Mo and 3 Si; C to 1 Mo; C to 1 Si"}}, "at_the_top": {"bonds_to_the_slab_Å": {"Mo1–Si(s)": [2.52, 2.74], "C4–Mo(s)": [2.01, 2.54]}, "own_bonds_Å": {"Mo1–C2": 2.01, "C2–O3": 1.16, "C4–O5": 1.17, "Mo1–C6": 2.05, "C6–O7": 1.15, "Mo1–C8": 1.97, "C8–O9": 1.16, "Mo1–C10": 2.05, "C10–O11": 1.15}, "bader_charge_e": -0.51, "bader_charges_e": {"Mo1": 1.11, "C2": 0.83, "O3": -1.09, "C4": 0.61, "O5": -1.09, "C6": 0.83, "O7": -1.11, "C8": 0.81, "O9": -1.1, "C10": 0.82, "O11": -1.12}, "work_function_eV": {"clean": 4.94, "with_it": 5.37}, "d_band_centre_of_the_bonded_atoms_when_clean_eV": -0.32, "largest_move_of_a_slab_atom_Å": 0.16, "wavenumbers_cm-1": "11i 28 32 49 56 64 71 82 84 89 92 125 144 335 356 363 382 395 401 406 411 424 462 481 507 523 547 575 1846 1939 1943 1962 2013", "structure_Å": "Mo1 0.00 0.00 2.31; C2 1.11 -0.31 3.96; O3 1.75 -0.51 4.90; C4 -2.12 2.83 0.85; O5 -2.41 3.19 1.92; C6 0.39 1.98 2.66; O7 0.62 3.07 2.94; C8 -1.70 0.26 3.27; O9 -2.72 0.43 3.79; C10 -0.28 -2.03 2.36; O11 -0.45 -3.17 2.50; Si(s) 0.62 0.73 -0.02; Si(s) -1.51 -0.53 0.09; Mo(s) -1.54 1.99 -0.88; Mo(s) -2.85 4.39 -1.01"}}, "notes": ["Whatever has over nine atoms other than H is in a wider cell than the rest. Each energy is taken against its own cell's clean slab."], "notes_on_the_results": {"doubts": ["Mo(CO)5* has a ligand that touches its Mo only by another atom than the usual C, which is 2.81 Å away."]}, "run_times": ["a search for a fragment's poses with the learned potential PET-MAD (101 atoms): 1,159 s on 16 vCPUs (Intel Xeon).", "a search for a step's saddles with the learned potential PET-MAD (101 atoms): 2,306 s on 16 vCPUs (Intel Xeon).", "rev-vdW-DF2 search for a saddle and its ends in our DFT code, with the learned potential PET-MAD choosing the steps, 2 runs (101 atoms): 1,385 to 5,934 s each on 16 vCPUs (Intel Xeon).", "rev-vdW-DF2 relaxation of a slab in our DFT code (90 atoms): 49 s on 16 vCPUs (AMD EPYC).", "rev-vdW-DF2 single point on a slab in our DFT code, with a search for lower electronic states, 3 runs (90 to 101 atoms): 79 to 846 s each on 16 vCPUs (AMD EPYC, Intel Xeon).", "r²SCAN+rVV10 single point on a slab in our DFT code, with a search for lower electronic states, 2 runs (90 to 101 atoms): 182 to 236 s each on 16 vCPUs (AMD EPYC).", "optB88-vdW single point on a slab in our DFT code, with a search for lower electronic states, 2 runs (90 to 101 atoms): 157 to 248 s each on 16 vCPUs (Intel Xeon).", "RPBE single point on a slab in our DFT code, with a search for lower electronic states, 2 runs (90 to 101 atoms): 86 to 194 s each on 16 vCPUs (AMD EPYC, Intel Xeon).", "searches for saddles and their ends with a learned potential, and not DFT (101 atoms): 40 s on one shared H100.", "rev-vdW-DF2 force constants of an adsorbate by finite differences in our DFT code, 2 runs (101 atoms): 858 to 933 s each on 16 vCPUs (AMD EPYC)."]}